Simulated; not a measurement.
{"subject": "A step of wet etching: the Si–N bond of Si(CH₃)₂(NH₂)–NHSiH₃, attacked in water by OH⁻, with 3 further water molecules", "context": "The cluster is a free molecule that stands for one site of SiCN, with no lattice to hold it. The etchant is met in TMAH, KOH and ammonia baths. Clusters and etchants are crossed systematically, so this needn't be a workable etch, and one step's rate isn't a film's etch rate.", "cluster_smiles": "C[Si:1](C)(N)[NH:2][SiH3]", "etchant_smiles": "[OH-:3]", "numbered_atoms": "1 is the centre, 2 leaves it, and 3 or an atom like it attacks. Protons on N, O, S and halogens are free to move, so the names are of the starting forms.", "total_charge": -1, "method": {"search": "A learned potential (OrbMol-v2), with a correction for the solvent that we fitted to DFT, searched at random for the complexes, intermediates and saddles, with protons passing directly or by way of the other molecules. It kept only paths on which the named etchant breaks the named bond, though a water may bind the centre too, and which leave the cluster's other bonds whole. So an attack by another of the molecules, on another bond or on a capping group may be faster. Most of that search ran on a quicker network that we taught to copy the potential, which then refined the lowest. All structures are closed shells, so no path by way of radicals, or of the solid's own electrons and holes, was searched.", "structures_and_vibrations": "B3LYP-D4 in PySCF, in a C-PCM continuum of water with SMD's radii (but at least 2 Å for metals), then converged the lowest candidates, followed each saddle downhill to both its ends by relaxations in short steps, and gave the vibrations, by differences of its forces. Its basis is def2-SVP on H to F, and def2-TZVP on heavier atoms without the main groups' f functions, with diffuse functions on N, chalcogens and halogens. Every structure, vibration and energy here is from DFT or beyond. ", "energies": "Final energies are single points by PySCF, in the def2-TZVPD basis with density fitting, in SMD's continuum of water at 25 °C, with SMD18's radii for Br and I and at least 2 Å for each metal. Elements past Kr have def2's scalar-relativistic core potentials, and there is no other relativity, no spin–orbit coupling and no counterpoise correction. The second continuum is C-PCM, with 1.2 times the van der Waals radii (1.32 Å for H, and at least 2.4 Å for metals) and no surface tensions. The values in a vacuum are on the same structures. There most ions with two or more negative charges don't bind their last electrons, which only the basis holds in. CCSD(T) is a composite estimate of its basis limit in a vacuum, with ωB97M-V's solvation energy added: Hartree–Fock in quadruple zeta, MP2's correlation extrapolated from triple and quadruple zeta (both by PySCF), and Psi4's DLPNO-CCSD(T) less its local MP2 in triple zeta, with its normal cut-offs, but for a tight one on pairs and looser ones on triples. The bases are jun-cc-pV(n+d)Z for H, B to F and Al to Cl, cc-pwCVnZ for the d block, and aug-cc-pwCVnZ less its highest diffuse shell for the heavier p block, with core potentials from Cu on. The d block's outer cores and the heavier p block's d shells are correlated, and other cores are frozen. On 14 small reactions of ours, the local approximation was 0.014 eV (0.6% of their mean size) from canonical CCSD(T) on average, and at most 0.04 eV (3%), and bound every complex a little too weakly.", "charges_and_bond_orders": "Charges, Wiberg's bond orders (both in intrinsic atomic orbitals) and frontier levels are ωB97M-V's in SMD. Atoms are numbered by their lines in that point's own structure, and angles are in degrees.", "free_energies": "A free energy adds to each method's energy the zero-point and thermal terms of a rigid rotor and harmonic oscillator, with Grimme's free-rotor entropy for soft modes, at 1 mol/L. Each state is the lowest arrangement that was found for it, with no symmetry number or entropy of conformers, so values are for one bond. Changes of conformer and of hydrogen bonds, the moves of protons away from an intermediate's centre or within the reactants' and products' complexes, and a metal's uptake of water are all taken to be fast.", "barriers_and_rates": "The barrier is the largest rise in free energy along the path, from the separate reactants, their complex, or any intermediate that is reached before that rise's top. B3LYP-D4, with estimated thermal terms, judges which minima off the path are so reached. But where such a minimum seemed deep enough to raise the barrier, and its way in lay within about 30 kJ/mol of that top, ωB97M-V at 25 °C settles it for all methods. Every method's barrier is along the path that is lowest by ωB97M-V, which needn't be its own lowest. Rates are Eyring's, with no tunnelling or recrossing. The continuum is that of pure water at 25 °C at every temperature, which is a rough stand-in for a hot or concentrated bath, and its own entropy is counted in the energy. Bringing molecules together costs a gas's entropy here, so a barrier from the separate reactants probably grows too fast with temperature, by roughly 15 kJ/mol in 100 K, and these rates give no reliable activation energy."}, "known_errors": "These calculations missed their check against measurements, in every method. On 31 measured rates of molecules in water, ωB97M-V's barriers are 13 kJ/mol (17%) off on average, which is over a hundredfold in rate. It orders 49 of 53 clearly different pairs of molecules' rates rightly, but its differences are about as far off as the measured ones are large. Against 19 etch rates of Si, Ge and their compounds, each taken as one site's barrier, it's 27 kJ/mol (30%) off, and orders only 16 of 21 clear pairs rightly, so it doesn't predict selectivities. Its 22 activation energies are 30 kJ/mol (51%) too low on average. No molecule tested an oxidation, fluoride's attack on Si, or any bond of Si or Ge but Si–O, and nothing tested HfO₂, ZrO₂, a low-k film or any III–V compound but AlN. For Si–N bonds, ωB97M-V's barriers are 38 kJ/mol (40%) too low on average against six etch rates of silicon nitride, and they wrongly make it faster than silica in dilute HF. Water's own path also runs in such a bath, so a barrier above water's doesn't mean that this etchant slows the step. In our own tests, three new searches in place of the one, with an earlier and less thorough way of following them up, moved 102 barriers by 4 kJ/mol (6%) on average, 13 of them by over 10, and by at most 26. Converging and vibrating the structures again in a triple-zeta basis on every atom moved 21 smaller cases' barriers by 1.2 kJ/mol (1.4%) on average, and by at most 4. The forces leave out the grid's response. Adding it, on a finer grid, moved 34 structures' free energies by 0.3 kJ/mol on average (0.4% of a typical barrier), and by at most 3.", "separate_reactants": {"about": "The zero of every level is the cluster alone at 1 mol/L, and the etchant together with its waters at 1 mol/L, each in the continuum.", "cluster": {"centre": "Si2", "centre's_charge": 1.62, "centre's_neighbours": [{"atoms": "Si2–N5", "group": "NH(Si), which leaves", "length_ang": 1.748, "bond_order": 0.73, "charge": -1.2, "hydrogen_bonds_accepted": 0}, {"atoms": "Si2–C1", "group": "CH₃", "length_ang": 1.865, "bond_order": 0.81, "charge": -0.91, "angle_from_the_leaving_atom": 110}, {"atoms": "Si2–C3", "group": "CH₃", "length_ang": 1.864, "bond_order": 0.81, "charge": -0.91, "angle_from_the_leaving_atom": 109}, {"atoms": "Si2–N4", "group": "NH₂", "length_ang": 1.728, "bond_order": 0.83, "charge": -1.04, "hydrogen_bonds_accepted": 0, "angle_from_the_leaving_atom": 109}], "highest_filled_eV": -9.219, "lowest_empty_eV": 0.959, "imaginary_modes_counted_as_real_per_cm": ["16i"]}, "etchant_with_its_waters": {"molecules": "OH⁻ + 3 H₂O", "highest_filled_eV": -9.85}}, "mechanism": "associative: the centre takes a new group, and the bond breaks afterwards", "lowest_path_found": [{"point": "the reactants' complex", "molecules": "Si₂C₂H₁₂N₂ + OH⁻ + 3 H₂O", "free_energy_at_25_C_kJ_per_mol": {"ωB97M-V": 32.7, "PBE0-D3(BJ)": 29.5, "r²SCAN-D4": 27.5, "LC-ωPBE-D3(BJ)": 35.7, "ωB97M-V in C-PCM": 38.0}, "energy_without_thermal_terms_by_ωB97M-V_kJ_per_mol": -38.6, "centre": "Si2", "centre's_charge": 1.61, "centre's_neighbours": [{"atoms": "Si2–N5", "group": "NH(Si), which leaves", "length_ang": 1.741, "bond_order": 0.78, "charge": -1.18, "hydrogen_bonds_accepted": 1}, {"atoms": "Si2–C1", "group": "CH₃", "length_ang": 1.868, "bond_order": 0.81, "charge": -0.92, "angle_from_the_leaving_atom": 108}, {"atoms": "Si2–C3", "group": "CH₃", "length_ang": 1.863, "bond_order": 0.82, "charge": -0.91, "angle_from_the_leaving_atom": 112}, {"atoms": "Si2–N4", "group": "NH₂", "length_ang": 1.748, "bond_order": 0.78, "charge": -1.01, "hydrogen_bonds_accepted": 1, "angle_from_the_leaving_atom": 107}]}, {"point": "saddle 1", "what": "Between the two ends of its descents, Si2–O7 forms.", "unstable_mode_per_cm": "130i", "that_mode_mostly_changes": ["Si2–O7"], "free_energy_at_25_C_kJ_per_mol": {"ωB97M-V": 70.9, "PBE0-D3(BJ)": 75.9, "r²SCAN-D4": 69.3, "LC-ωPBE-D3(BJ)": 78.4, "ωB97M-V in C-PCM": 74.9}, "energy_without_thermal_terms_by_ωB97M-V_kJ_per_mol": -8.4, "centre": "Si2", "centre's_charge": 1.56, "centre's_neighbours": [{"atoms": "Si2–N5", "group": "NH(Si), which leaves", "length_ang": 1.756, "bond_order": 0.76, "charge": -1.16, "hydrogen_bonds_accepted": 0}, {"atoms": "Si2–C1", "group": "CH₃", "length_ang": 1.922, "bond_order": 0.73, "charge": -0.91, "angle_from_the_leaving_atom": 98}, {"atoms": "Si2–C3", "group": "CH₃", "length_ang": 1.889, "bond_order": 0.79, "charge": -0.89, "angle_from_the_leaving_atom": 118}, {"atoms": "Si2–N4", "group": "NH₂", "length_ang": 1.774, "bond_order": 0.74, "charge": -0.98, "hydrogen_bonds_accepted": 1, "angle_from_the_leaving_atom": 118}, {"atoms": "Si2–O7", "group": "OH", "length_ang": 2.256, "bond_order": 0.24, "charge": -0.9, "hydrogen_bonds_accepted": 2, "angle_from_the_leaving_atom": 80}]}, {"point": "intermediate 1", "what": "an adduct", "molecules": "Si₂C₂H₁₃N₂O⁻ + 3 H₂O", "free_energy_at_25_C_kJ_per_mol": {"ωB97M-V": 63.7, "PBE0-D3(BJ)": 71.1, "r²SCAN-D4": 62.4, "LC-ωPBE-D3(BJ)": 74.0, "ωB97M-V in C-PCM": 64.7}, "energy_without_thermal_terms_by_ωB97M-V_kJ_per_mol": -18.7, "centre": "Si2", "centre's_charge": 1.57, "centre's_neighbours": [{"atoms": "Si2–N5", "group": "NH(Si), which leaves", "length_ang": 1.769, "bond_order": 0.74, "charge": -1.16, "hydrogen_bonds_accepted": 0}, {"atoms": "Si2–C1", "group": "CH₃", "length_ang": 1.904, "bond_order": 0.76, "charge": -0.9, "angle_from_the_leaving_atom": 118}, {"atoms": "Si2–C3", "group": "CH₃", "length_ang": 1.947, "bond_order": 0.7, "charge": -0.91, "angle_from_the_leaving_atom": 95}, {"atoms": "Si2–N4", "group": "NH₂", "length_ang": 1.788, "bond_order": 0.72, "charge": -0.97, "hydrogen_bonds_accepted": 1, "angle_from_the_leaving_atom": 122}, {"atoms": "Si2–O8", "group": "OH", "length_ang": 2.012, "bond_order": 0.35, "charge": -0.86, "hydrogen_bonds_accepted": 2, "angle_from_the_leaving_atom": 86}]}, {"point": "saddle 2", "what": "Between the two ends of its descents, Si2–N5 breaks and H23 moves from O7 to N5.", "unstable_mode_per_cm": "1102i", "that_mode_mostly_changes": ["O7–H23", "N5–H23"], "free_energy_at_25_C_kJ_per_mol": {"ωB97M-V": 85.1, "PBE0-D3(BJ)": 84.2, "r²SCAN-D4": 74.4, "LC-ωPBE-D3(BJ)": 90.2, "ωB97M-V in C-PCM": 92.1}, "energy_without_thermal_terms_by_ωB97M-V_kJ_per_mol": 7.6, "centre": "Si2", "centre's_charge": 1.57, "centre's_neighbours": [{"atoms": "Si2–N5", "group": "NH₂(Si), which leaves", "length_ang": 2.091, "bond_order": 0.39, "charge": -1.05, "hydrogen_bonds_accepted": 0}, {"atoms": "Si2–C1", "group": "CH₃", "length_ang": 1.896, "bond_order": 0.79, "charge": -0.89, "angle_from_the_leaving_atom": 87}, {"atoms": "Si2–C3", "group": "CH₃", "length_ang": 1.889, "bond_order": 0.79, "charge": -0.89, "angle_from_the_leaving_atom": 92}, {"atoms": "Si2–N4", "group": "NH₂", "length_ang": 1.769, "bond_order": 0.76, "charge": -0.98, "hydrogen_bonds_accepted": 1, "angle_from_the_leaving_atom": 86}, {"atoms": "Si2–O10", "group": "OH", "length_ang": 1.828, "bond_order": 0.51, "charge": -0.93, "hydrogen_bonds_accepted": 1, "angle_from_the_leaving_atom": 171}], "other_changing_bonds": [{"atoms": "N5–H23", "length_ang": 1.271, "bond_order": 0.47}, {"atoms": "O7–H23", "length_ang": 1.262, "bond_order": 0.4}]}, {"point": "the products' complex", "molecules": "SiC₂H₈NO⁻ + SiH₅N + 3 H₂O", "free_energy_at_25_C_kJ_per_mol": {"ωB97M-V": -13.5, "PBE0-D3(BJ)": -12.8, "r²SCAN-D4": -21.2, "LC-ωPBE-D3(BJ)": -6.4, "ωB97M-V in C-PCM": -9.4}, "energy_without_thermal_terms_by_ωB97M-V_kJ_per_mol": -86.8, "centre": "Si2", "centre's_charge": 1.64, "centre's_neighbours": [{"atoms": "Si2–N5", "group": "NH₂(Si), which leaves", "length_ang": 3.716, "bond_order": 0, "charge": -1.02, "hydrogen_bonds_accepted": 1}, {"atoms": "Si2–C1", "group": "CH₃", "length_ang": 1.879, "bond_order": 0.77, "charge": -0.93}, {"atoms": "Si2–C3", "group": "CH₃", "length_ang": 1.876, "bond_order": 0.77, "charge": -0.93}, {"atoms": "Si2–N4", "group": "NH₂", "length_ang": 1.772, "bond_order": 0.72, "charge": -1.01, "hydrogen_bonds_accepted": 1}, {"atoms": "Si2–O7", "group": "O", "length_ang": 1.614, "bond_order": 0.92, "charge": -1.06, "hydrogen_bonds_accepted": 3}]}], "barrier": {"at_25_C_kJ_per_mol": {"ωB97M-V": 85.1, "PBE0-D3(BJ)": 84.2, "r²SCAN-D4": 74.4, "LC-ωPBE-D3(BJ)": 90.2, "ωB97M-V in C-PCM": 92.1}, "range_over_the_methods_kJ_per_mol": 17.7, "that_range_as_percent_of_ωB97M-V's_barrier": 21, "by_ωB97M-V_it_runs": "from the separate reactants to saddle 2", "its_parts_by_ωB97M-V_kJ_per_mol": {"energy_in_a_vacuum": -31.1, "the_continuum": 38.7, "zero_point_energy": 14.0, "thermal_enthalpy": -7.3, "minus_T_times_entropy": 70.7}, "the_same_rise_by_the_structures'_B3LYP-D4_kJ_per_mol": 100.4}, "rates": [{"celsius": 25, "barrier_by_ωB97M-V_kJ_per_mol": 85.1, "log10_of_the_rate_per_second_with_1_mol_per_L_of_etchant": {"ωB97M-V": -2.1, "PBE0-D3(BJ)": -2.0, "r²SCAN-D4": -0.2, "LC-ωPBE-D3(BJ)": -3.0, "ωB97M-V in C-PCM": -3.3}, "log10_of_the_dilute_rate_constant_from_the_separate_reactants_by_ωB97M-V_L_per_mol_s": -2.1}, {"celsius": 80, "barrier_by_ωB97M-V_kJ_per_mol": 97.6, "log10_of_the_rate_per_second_with_1_mol_per_L_of_etchant": {"ωB97M-V": -1.6, "PBE0-D3(BJ)": -1.4, "r²SCAN-D4": 0.0, "LC-ωPBE-D3(BJ)": -2.3, "ωB97M-V in C-PCM": -2.6}}], "net_reaction": {"about": "That bond's reaction with the neutral reagent, between separate molecules in the continuum with no explicit water, each at 1 mol/L but for water, which is pure. Against eight measured equilibria, ωB97M-V's net reactions are 28 kJ/mol (109%) too favourable for the four in which HF replaces a borate's OH, and 6 (47%) off on average for the rest.", "smiles": "C[Si](C)(N)N[SiH3] + O >> C[Si](C)(N)O + N[SiH3]", "free_energy_at_25_C_kJ_per_mol": {"ωB97M-V": -42.0, "PBE0-D3(BJ)": -37.7, "r²SCAN-D4": -43.4, "LC-ωPBE-D3(BJ)": -37.1, "CCSD(T)": -40.1, "ωB97M-V in C-PCM": -45.1}, "energy_without_thermal_terms_by_ωB97M-V_kJ_per_mol": -28.7}, "other_saddles_or_held_points": {"about": "These are the structures' own B3LYP-D4 energies, with no thermal terms, above the reactants' complex. None is on the paths above.", "list": [{"between": ["the products' complex", "an adduct"], "is_a_saddle": true, "energy_kJ_per_mol": 38.7, "changing_bonds_ang": ["Si–N 2.47"]}, {"between": ["intermediate 1", "an adduct"], "is_a_saddle": true, "energy_kJ_per_mol": 48.7, "changing_bonds_ang": ["N–H 1.36", "O–H 1.18"]}, {"between": ["intermediate 1", "a side reaction's product"], "is_a_saddle": true, "energy_kJ_per_mol": 49.7, "changing_bonds_ang": ["Si–O 2.27", "Si–O 2.66"]}, {"between": ["an adduct", "an adduct"], "is_a_saddle": true, "energy_kJ_per_mol": 65.6, "changing_bonds_ang": ["O–H 1.32", "O–H 1.12"]}, {"between": ["an adduct", "an adduct"], "is_a_saddle": true, "energy_kJ_per_mol": 80.2, "changing_bonds_ang": ["N–H 1.21", "O–H 1.32"]}]}, "starts_in_the_search": 9083, "series": ["Si–NHSiH₃, with NH₂ or CH₃ on the centre, in which what changes is the number of CH₃ groups on the centre", "Si(CH₃)₂(NH₂)–NHSiH₃ with each etchant"], "structures_ang": {"the separate cluster": ["C 0.897 -0.432 -1.919", "Si -0.226 0.006 -0.495", "C -1.504 1.267 -0.995", "N -1.025 -1.435 0.025", "N 0.718 0.642 0.831", "Si 0.964 -0.075 2.375", "H 0.323 -0.764 -2.800", "H 1.501 0.442 -2.215", "H 1.592 -1.239 -1.634", "H -2.058 0.946 -1.892", "H -2.231 1.432 -0.182", "H -1.025 2.236 -1.218", "H -0.502 -2.303 0.130", "H -1.777 -1.390 0.711", "H 1.195 1.532 0.678", "H 1.566 -1.434 2.292", "H 1.887 0.795 3.150", "H -0.295 -0.225 3.157"], "the reactants' complex": ["C 2.046 -0.699 2.176", "Si 0.450 -0.554 1.218", "C -1.009 -0.410 2.368", "N 0.131 -1.942 0.204", "N 0.588 0.832 0.174", "Si 1.727 2.128 0.277", "O 1.005 -0.112 -2.663", "O -1.587 0.133 -3.073", "O -2.285 -1.769 -1.344", "O -1.931 1.822 -1.154", "H 2.910 -0.822 1.503", "H 2.005 -1.581 2.836", "H 2.227 0.185 2.811", "H -1.936 -0.215 1.803", "H -0.863 0.417 3.082", "H -1.152 -1.338 2.945", "H 0.825 -2.139 -0.519", "H -0.056 -2.812 0.706", "H -0.307 1.132 -0.246", "H 1.679 2.880 1.563", "H 1.441 3.087 -0.820", "H 3.113 1.618 0.127", "H 1.010 0.122 -1.714", "H -2.013 0.292 -3.927", "H 0.032 -0.021 -2.910", "H -1.462 -1.807 -0.796", "H -2.078 -1.083 -2.045", "H -2.667 1.473 -0.631", "H -1.846 1.184 -1.950"], "saddle 1": ["C -1.357 1.987 0.338", "Si 0.143 0.814 0.083", "C 1.351 1.960 -0.809", "N 0.415 0.493 1.807", "N -0.666 -0.416 -0.874", "Si -2.337 -0.710 -1.113", "O 1.807 -0.696 -0.132", "O -1.134 -1.667 2.518", "O 2.342 -1.129 -2.636", "O 1.002 -2.929 1.023", "H -2.206 1.512 0.861", "H -1.736 2.382 -0.620", "H -1.054 2.858 0.947", "H 2.327 1.998 -0.298", "H 1.537 1.603 -1.835", "H 0.961 2.989 -0.875", "H 1.335 0.154 2.081", "H 0.144 1.256 2.427", "H -0.067 -1.180 -1.180", "H -3.098 -0.944 0.152", "H -3.044 0.395 -1.814", "H -2.476 -1.939 -1.941", "H 2.610 -0.336 0.268", "H -0.616 -0.840 2.258", "H -1.939 -1.631 1.980", "H 2.139 -0.937 -1.653", "H 2.054 -0.331 -3.103", "H 1.332 -2.077 0.592", "H 0.230 -2.638 1.548"], "intermediate 1": ["C 1.459 -0.649 1.439", "Si 0.802 -0.232 -0.298", "C 1.914 -1.498 -1.275", "N -0.718 -1.004 -0.836", "N 1.453 1.203 -1.103", "Si 0.880 2.818 -1.079", "O -2.081 -0.378 2.294", "O -0.473 1.040 0.598", "O -1.520 -2.861 0.998", "O -2.817 1.935 -0.248", "H 0.772 -1.351 1.941", "H 2.448 -1.135 1.396", "H 1.545 0.236 2.089", "H 1.723 -1.490 -2.364", "H 1.744 -2.532 -0.922", "H 2.988 -1.284 -1.129", "H -0.645 -1.492 -1.729", "H -1.549 -0.416 -0.858", "H 2.210 1.024 -1.761", "H -0.487 3.029 -1.627", "H 0.922 3.484 0.253", "H 1.794 3.609 -1.960", "H -1.987 -1.299 1.973", "H -1.494 0.138 1.679", "H -0.032 1.570 1.275", "H -2.294 -3.302 0.620", "H -1.205 -2.219 0.277", "H -3.439 1.424 0.289", "H -1.913 1.632 0.066"], "saddle 2": ["C 0.486 1.525 -1.126", "Si -0.529 0.710 0.252", "C -0.658 1.749 1.824", "N -1.179 -0.934 0.169", "N 1.248 -0.187 0.895", "Si 1.366 -1.158 2.334", "O 2.172 -1.407 -1.123", "O -2.187 0.141 -2.989", "O -0.224 -1.928 -2.263", "O -2.127 1.241 -0.459", "H -0.012 2.438 -1.490", "H 1.503 1.798 -0.806", "H 0.584 0.844 -1.986", "H -1.220 1.200 2.599", "H 0.325 2.006 2.251", "H -1.203 2.688 1.632", "H -0.798 -1.665 0.763", "H -2.195 -1.001 0.168", "H 1.895 0.602 0.983", "H 0.629 -2.430 2.113", "H 2.781 -1.500 2.647", "H 0.790 -0.501 3.536", "H 1.711 -0.826 -0.102", "H -0.678 -1.640 -1.423", "H -1.472 -0.523 -2.930", "H 0.726 -1.790 -1.989", "H 2.624 -2.200 -0.800", "H -2.199 0.554 -2.087", "H -2.160 2.198 -0.592"], "the products' complex": ["C -2.615 1.917 -0.721", "Si -1.012 1.194 -0.059", "C 0.419 2.215 -0.712", "N -0.931 1.385 1.701", "N 1.959 -1.038 -0.043", "Si 2.477 -2.664 -0.315", "O -0.888 -0.377 -0.409", "O -0.471 -1.217 -2.836", "O 1.191 -0.241 2.614", "O -1.038 -2.062 1.611", "H -3.489 1.386 -0.304", "H -2.663 1.829 -1.820", "H -2.714 2.985 -0.463", "H 0.302 3.280 -0.448", "H 1.382 1.870 -0.300", "H 0.477 2.148 -1.811", "H -0.829 2.350 2.021", "H -1.718 0.981 2.213", "H 2.556 -0.302 -0.423", "H 1.601 -3.574 0.464", "H 3.879 -2.798 0.156", "H 2.439 -3.117 -1.735", "H 0.971 -0.817 -0.262", "H -1.316 -1.159 -3.304", "H -0.663 -0.869 -1.902", "H 1.583 -0.549 1.761", "H 0.466 0.380 2.322", "H -0.338 -1.703 2.183", "H -1.015 -1.434 0.822"]}, "run_times": ["search by a learned potential (OrbMol-v2) plus a model of solvation (29 atoms): 715 s on 32 vCPUs (Intel Xeon).", "convergence of saddles, with the descents to their ends, by B3LYP-D4 in C-PCM water, in PySCF, 7 runs (29 atoms): 287 to 794 s each on 8 vCPUs (AMD EPYC, Intel Xeon).", "relaxation of the lowest candidates by B3LYP-D4 in C-PCM water, in PySCF, 4 runs (29 atoms): 77 to 536 s each on 8 vCPUs (AMD EPYC, Intel Xeon).", "vibrations by B3LYP-D4 in C-PCM water, in PySCF, 6 runs (18 to 29 atoms): 185 to 1,199 s each on 16 vCPUs (AMD EPYC, Intel Xeon).", "search by a learned potential (OrbMol-v2) plus a model of solvation, 3 runs (11 to 18 atoms): 129 to 298 s each on 16 vCPUs (AMD EPYC).", "relaxation of the lowest candidates by B3LYP-D4 in C-PCM water, in PySCF, 5 runs (3 to 18 atoms): 17 to 353 s each on 4 vCPUs (AMD EPYC, Intel Xeon).", "vibrations by B3LYP-D4 in C-PCM water, in PySCF, 4 runs (3 to 14 atoms): 7 to 254 s each on 4 vCPUs (AMD EPYC).", "search by a learned potential (OrbMol-v2) plus a model of solvation, 2 runs (3 to 7 atoms): 10 to 22 s each on 4 vCPUs (AMD EPYC).", "def2-TZVPD single points in PySCF, in four functionals in SMD water, and in ωB97M-V also in C-PCM and a vacuum, 10 runs (3 to 29 atoms): 18 to 979 s each on 4 vCPUs (AMD EPYC)."]}